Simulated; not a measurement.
{"formula": "K3Mg2ZnF9", "space_group": "P-3m1", "property": "spin–orbit splittings at the band edges", "method": {"name": "r²SCAN with spin–orbit coupling", "program": "dft", "known_error": "In our tests on 11 semiconductors with no atom heavier than tellurium, r²SCAN's split-off energies were typically 5% under the measured ones (in Carrier and Wei, arXiv:cond-mat/0403409), while its gaps are usually too narrow, and its spin splittings have had only one test against measurement (Sakano et al., arXiv:1205.3005)."}, "notes": ["The bands, and so the gap, were made self-consistent with spin–orbit coupling, with no atom moved.", "The crystal has an inversion, which with time reversal keeps every level twofold, so no band's spins are split.", "The remaining notes are on the crystal's structure and ground state.", "The gap of a halide in r²SCAN is typically 25 to 35% too narrow, by our tests."], "structure": {"cell": {"a": 5.66, "c": 6.934}, "sites": [["K", "1a", 0, 0, 0], ["K", "2d", "1/3", "2/3", 0.336], ["Mg", "2d", "1/3", "2/3", 0.8371], ["Zn", "1b", 0, 0, 0.5], ["F", "3e", 0.5, 0, 0], ["F", "6i", 0.1686, 0.8314, 0.6697]], "relaxed_in": "r²SCAN", "starting_structure": "a calculated one from the Alexandria database"}, "values": {"r²SCAN_gap_without_the_coupling_eV": 6.85, "r²SCAN_gap_with_the_coupling_eV": 6.84, "valence_top_at": "A", "conduction_bottom_at": "Γ", "valence_spin_splitting_meV": 0, "valence_spin_splitting_coefficient_α_eV_Å": 0, "conduction_spin_splitting_meV": 0, "conduction_spin_splitting_coefficient_α_eV_Å": 0}, "ground_state": {"method": "r²SCAN", "program": "dft", "energy_above_hull_meV_per_atom": 1, "magnetic_order": "none"}, "notes_on_the_results": {"notes": ["Without the coupling, neither edge is a threefold level that lies clear of the other bands, so no split-off energy is given."]}, "run_times": {"this_property": ["r²SCAN+SOC single point with band energies (15 atoms, 4×4×4 k-mesh, with a search for the band edges over many further k-points): 6 s on 16 vCPUs (Intel Xeon)."]}}